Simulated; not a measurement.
{"formula": "Sc2InC", "space_group": "P6_3/mmc", "property": "optical response and colour of a metal", "method": {"name": "r²SCAN", "program": "dft", "known_error": "In our tests on 21 metals, its reflectance near 633 nm missed the measured one by 4 percentage points in the median, but by 19 to 28 in copper, TiN and AuAl₂, and in an earlier test by 38 in VN."}, "notes": ["The spectrum is that of independent particles, without local fields or spin–orbit coupling. The free electrons' damping isn't calculated, but taken as 0.1 eV. The transitions between bands are smeared by 0.1 eV, and their lifetimes, which would smooth peaks and dips, are left out.", "A reflectance is a flat surface's at normal incidence, and the colour is that of its mirror reflection in daylight. They and ε are means over polarisations. The film is free-standing and has that mean ε, and the sunlight is AM1.5G. The sphere is far smaller than the wavelength, and a value for a range is a mean over photon energy. The dip is the lowest clear local minimum from 390 to 750 nm, and its place is only rough.", "The lowest plasmon is taken as the first energy at which ε₁ rises through zero with an ε₂ under 2, or under 5 if that zero is sharp. The strongest peak of energy loss can lie far higher. Over 8 eV ε₁ often grazes zero, so the plasmon can be many eV wide, and another zero could have counted. Its energy hasn't been tested against measurement."], "values": {"unscreened_plasma_energy_of_free_electrons_eV": 4.08, "least_unscreened_plasma_energy_over_polarisations_eV": 0.66, "polarisation_of_plasmon_and_onset": "across c", "lowest_plasmon_eV": 12.45, "interband_onset_eV": null, "reflectance_percent": {"450 nm": 39, "550 nm": 47, "633 nm": 52, "650 nm": 52}, "permittivity_at_633_nm": {"ε1": 0.28, "ε2": 12}, "dip_in_reflectance": {"wavelength_nm": 420, "reflectance_percent": 36}, "interband_ε2": {"0.5 eV": 14, "0.75 eV": 26, "1 eV": 28, "1.25 eV": 17, "1.5 eV": 13, "2 eV": 12, "3 eV": 9.3, "5 eV": 8.1}, "colour_CIELAB": {"L*": 75, "a*": 0, "b*": 9, "C*": 9}, "sunlight_absorbed_by_an_opaque_piece_percent": 48, "daylight_through_a_10_nm_film_percent": 38, "width_of_hyperbolic_range_eV": 0.33, "absorption_of_a_small_sphere_in_water_um2_per_um3": {"400 to 700 nm": 21, "700 to 1350 nm": 6.0}, "mean_interband_ε2_from_800_to_2500_nm": 21}, "structure": {"cell": {"a": 3.347, "c": 15.308}, "sites": [["Sc", "4f", "1/3", "2/3", 0.5799], ["In", "2c", "1/3", "2/3", 0.25], ["C", "2a", 0, 0, 0]], "relaxed_in": "r²SCAN", "starting_structure": "a calculated one from the Materials Project"}, "ground_state": {"method": "r²SCAN", "program": "dft", "energy_above_hull_meV_per_atom": 4, "magnetic_order": "none"}, "notes_on_the_results": {"notes": ["The free electrons' plasma energy is 4.08 eV (5.0 across c and 0.7 along c). The plasmon is given for light polarised across c, where the crystal conducts best. That polarisation's ε₁ first rises through zero at 2.76 eV, but with an ε₂ of 7.2 that is too damped to count as a plasmon. The lowest zero that is sharp, or has little loss, is the plasmon at 12.45 eV.", "Up to 8 eV, the mean ε₂ of the transitions between bands has local peaks of 32 at 0.9 eV, 11 at 3.9 eV and 10 at 6.2 eV. For light polarised across c, the ε₂ of the transitions between bands is already over 1 at 0.3 eV, the lowest energy that is looked at, so no onset is given. A clear window, in which it stays under 1 just above the plasmon, is looked for only where the plasmon lies under 5 eV.", "At 633 nm, by axis, ε is −5.8 + 12i across c and 12 + 12i along c. Depending on the polarisation, it reflects 57% across c and 41% along c, a contrast of 17 points by the unrounded values.", "Between 0.5 and 5 eV, a small sphere of it in water absorbs with its most prominent peak at 4.60 eV, where its cross-section for each volume is 70 μm² per μm³ and ε is −2.2 + 5.6i for the polarisation that absorbs most. The sphere's plasmon needs ε₁ near −3.5 and a small ε₂.", "From 0.3 eV, the lowest energy that is looked at, to 0.63 eV the crystal is hyperbolic: ε₁ is negative for one polarisation and positive for another, and in both larger in size than ε₂. The loss matters least at 0.38 eV, where ε is −141 + 56i across c and 29 + 6.4i along c. Its upper end is set by the negative ε₁, and just beyond it ε is −28 + 29i across c."]}, "run_times": {"this_property": ["r²SCAN single point with independent-particle optics (8 atoms, 507 k-points, 106 bands, k·p interpolation between the k-points): 61 s on 4 vCPUs (AMD EPYC)."]}}